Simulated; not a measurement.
{"formula": "Hf3ZrN2", "space_group": "P-3m1", "property": "plasma frequency and Fermi velocity", "method": {"name": "r²SCAN", "program": "The DFT code and BoltzTraP2 26.3.1", "known_error": "In our tests on 28 metals, its plasma frequencies missed the measured ones by 13% in the median and were mostly too high, most of all in the magnets Fe and FeSn, at 1.7 and 2.6 times the measured."}, "notes": ["BoltzTraP2 interpolated the bands from 146 irreducible k-points. The sums over the Fermi surface are at 300 K, without spin–orbit coupling. The plasma frequency is Drude's, unscreened. All electrons are taken to have one mean free path λ, which isn't calculated. Correlations that make electrons heavier are left out."], "values": {"plasma_frequency_eV": 3.2, "rms_fermi_velocity_1e5_m_per_s": 2.92, "resistivity_times_mean_free_path_1e-16_ohm_m2": 15.1, "lowest_plasma_frequency_eV": 3.18, "highest_plasma_frequency_eV": 3.24, "resistivity_times_mean_free_path_along_best_axis_1e-16_ohm_m2": 14.2, "resistivity_times_mean_free_path_along_worst_axis_1e-16_ohm_m2": 15.6}, "structure": {"cell": {"a": 6.478, "c": 5.189}, "sites": [["Hf", "6i", 0.1675, 0.8325, 0.2419], ["Zr", "2d", "1/3", "2/3", 0.7422], ["N", "1a", 0, 0, 0], ["N", "3e", 0.5, 0, 0]], "relaxed_in": "r²SCAN", "starting_structure": "a calculated one from the Alexandria database"}, "ground_state": {"method": "r²SCAN", "program": "dft", "energy_above_hull_meV_per_atom": 8, "magnetic_order": "none"}, "notes_on_the_results": {"notes": ["The plasma frequency is 3.18 eV in the ab plane and 3.24 along c, with a root mean square of 3.20. On their own k-mesh, these sums have 0.72 states per eV and atom at the Fermi level.", "The resistivity times λ is 15.6 × 10⁻¹⁶ Ω m² in the ab plane and 14.2 along c, with a harmonic mean of 15.1."]}, "run_times": {"this_property": ["r²SCAN single point with band energies (12 atoms, 252 k-points, bands at 56 k-points): 27 s on 4 vCPUs (AMD EPYC).", "r²SCAN single point with band energies, 2 runs (12 atoms, 252 k-points): 9 s (bands at 146 k-points) and 27 s (bands at 320 k-points) on 16 vCPUs (AMD EPYC).", "BoltzTraP2, band interpolation and Boltzmann transport, 2 runs (12 atoms): 3 s (5 bands, 56 irreducible k-points) and 4 s (6 bands, 146 irreducible k-points) on 4 vCPUs (AMD EPYC).", "Together these used 12 vCPU-minutes."]}}